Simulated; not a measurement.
{"reaction": "InCl3 + H2S → InCl2(SH) + HCl", "what": "Exchange of Cl in indium trichloride with H2S, in the gas", "ligands": {"SH": "sulfanyl"}, "about": "Each species is calculated as one uncharged molecule in vacuum, in its lowest form found, whatever its form in a real solid, liquid or vapour. Molecules are chosen to fill series, and some have never been made.", "series": ["Exchange of Cl in MCl3 with H2S, in the gas", "Exchange of X in InX3 with H2S, in the gas", "Exchange of Cl in InCl3 with a co-reactant, in the gas"], "method": {"program": "The DFT code, in Gaussian basis sets, with all electrons and scalar relativity (X2C).", "structures": "Shapes, conformers and spins were searched with the learned potential OrbMol-v2. The lowest few of each spin were then relaxed in PBE0-D3(BJ), which also gave the harmonic vibrations. That used x2c-TZVPPall on C and H, and the energies' basis on other atoms.", "energies": "Single points on those structures, each with a search for lower electronic states, in x2c-TZVPPall (quadruple zeta from K on) with added diffuse functions, and with no counterpoise correction. Open shells are unrestricted, and so is a singlet where that lowers it. Each species has the spin that is lowest in ωB97M-V, which is the main method. ωB97M(2) is a double hybrid.", "CCSD(T)": "On restricted Hartree–Fock orbitals, in x2c-TZVPPall, plus MP2's change on going to x2c-QZVPPall with added diffuse functions. Hf to Hg instead have cc-pwCVTZ-PP and cc-pwCVQZ-PP, with core potentials. The valence is correlated, with any shells just under it, and the rest is frozen. It isn't extrapolated to a complete basis.", "thermal_terms": "An ideal gas at 1 bar, of rigid rotors with PBE0-D3(BJ)'s unscaled harmonic vibrations. The entropy of modes under about 100 cm⁻¹ is damped by Grimme's formula. Only one conformer counts, so entropies and free energies of floppy molecules are rough. All the methods share these terms, and the spin–orbit shift.", "charges_and_bond_orders": "Intrinsic charges and spin populations come from the DFT code's own form of intrinsic atomic orbitals, and bond orders are Wiberg–Mayer indices in similar orbitals.", "spin_orbit_coupling": "Its shift is that of self-consistent two-component PBE0, in a triple-zeta basis with spin–orbit core potentials on heavy atoms. A light degenerate radical has its first-order lowering instead, and a free F, Cl or Br atom has its hydride's shift plus that lowering (an atom's from the DFT code's built-in PBE atom)."}, "check_against_measurements": "This reaction counts as unchecked, as the check had too few cases like it. On 30 measured exchange enthalpies (nearly all the mean, per ligand, of replacing all of a centre's halides, methyls or hydrides with HF or water), ωB97M-V is off by a mean of 5 kJ/mol (11%), and passes the marks that were set beforehand.", "check_of_the_search": "Of 139 random reactions that were searched again, with 2.5 times the effort and other random starts, 0 of 263 species and 2 of 32 saddles came out over 4 kJ/mol lower. The largest fall in a barrier was 41 kJ/mol (13%). The reaction enthalpies moved by a mean of 0.1 kJ/mol (0.04%). That leaves out 1 whose repeat hadn't ended.", "products_less_reactants": {"enthalpy_at_298_K_kJ_per_mol": {"ωB97M-V": 16.6, "PBE0-D3(BJ)": 12.9, "r²SCAN-D4": 15.5, "ωB97M(2)": 15.2, "CCSD(T)": 13.8}, "agreement": "The 5 values agree on its sign. They span 4 kJ/mol, or 22% of ωB97M-V's.", "its_parts_kJ_per_mol": {"ωB97M-V electronic energy": 16.6, "spin–orbit shift": -0.1, "PBE0-D3(BJ) zero-point energy": -0.4, "heating to 298 K": 0.5}, "PBE0-D3(BJ)_entropy_at_298_K_J_per_mol_K": 6, "ωB97M-V_Gibbs_energy_at_1_bar_kJ_per_mol": {"298 K": 15, "500 K": 14, "700 K": 12}, "D3(BJ)_dispersion's_part_of_PBE0's_value_kJ_per_mol": -1.4}, "barrier": {"path": "One step, in the reactant's spin, in which one molecule of the co-reactant binds to the centre, and passes a hydrogen to the leaving ligand's donor atom. No other mechanism was searched, and one may be faster. Any complex of the two reactants isn't calculated here. Where a Lewis acid meets a base such as NH3 or H2O, the barrier from their complex can be higher by 100 kJ/mol or more.", "search": "It's the lowest found in 16 tries with the learned potential OrbMol-v2, refined in PBE0-D3(BJ). It was followed downhill to both sides in PBE0-D3(BJ) too.", "check_against_measurements": "This kind of step is unchecked, as the check had no such case. A check on 9 measured activation energies (of β-hydride elimination from alkyls of B, Al and Ga, and of the decay of SiH4, Si2H6 and GeH4) missed its marks, as only 5 gave a saddle in PBE0. With ωB97M-V added for such saddles, 9 of the same cases give one, and ωB97M-V is off by a mean of 10 kJ/mol (6.3%), and most on Si2H6, whose saddle lies under its products. Its changes between like molecules are 83% off, and too few are clear for a verdict.", "notes": ["In enthalpy the saddle lies below the separate products, so parting those takes more than this barrier."], "from_the_separate_reactants_to_the_saddle_without_tunnelling": {"enthalpy_at_298_K_kJ_per_mol": {"ωB97M-V": 2.3, "PBE0-D3(BJ)": -15.3, "r²SCAN-D4": -19.8, "ωB97M(2)": 2.7, "CCSD(T)": 3.0}, "agreement": "The 5 values leave its sign open, as at least one is within 4 kJ/mol of zero. They span 23 kJ/mol.", "its_parts_kJ_per_mol": {"ωB97M-V electronic energy": 7.0, "spin–orbit shift": 0.1, "PBE0-D3(BJ) zero-point energy": -0.8, "heating to 298 K": -4.0}, "PBE0-D3(BJ)_entropy_at_298_K_J_per_mol_K": -143, "ωB97M-V_Gibbs_energy_at_1_bar_kJ_per_mol": {"298 K": 45, "500 K": 75, "700 K": 104}, "D3(BJ)_dispersion's_part_of_PBE0's_value_kJ_per_mol": -11.1}, "saddle_in_PBE0-D3(BJ)": {"imaginary_wavenumber_cm⁻¹": 328, "breaking": [{"bond": "S–H", "length_Å": 1.796, "order": 0.36}, {"bond": "In–Cl", "length_Å": 2.628, "order": 0.4}], "forming": [{"bond": "Cl–H", "length_Å": 1.471, "order": 0.57}, {"bond": "In–S", "length_Å": 2.483, "order": 0.7}], "moving_hydrogen's_intrinsic_charge_e": 0.2, "centre's_intrinsic_charge_e": 0.92, "atoms_Å": "In 0.000 0.000 0.000; Cl 0.942 -2.019 -0.604; Cl -1.749 0.948 -1.161; Cl 1.935 1.777 0.086; S 0.178 0.560 2.413; H 1.357 1.460 1.401; H 1.043 -0.446 2.629"}}, "rates": {"method": "Transition-state theory for this one path, with no tunnelling or recrossing, for a free precursor molecule in 100 Pa of the co-reactant. It's capped where the step or its reverse would outrun the collisions of hard spheres 5 Å across. Where the two bind by over about 90 kJ/mol, most of the precursor can be held as their complex, and reacts more slowly than this. It's the forward rate alone, in the high-pressure limit, so a small molecule at a reactor's pressure can be far slower, and a surface far faster. The rates aren't checked against measurements, and an error of 10 kJ/mol changes one 8-fold at 300 °C. The methods share their entropies, whose error can be tenfold too, and isn't in the spread.", "200 °C": {"log10_of_the_rate_per_s": {"ωB97M-V": 2.2, "PBE0-D3(BJ)": 4.1, "r²SCAN-D4": 4.6, "ωB97M(2)": 2.1, "CCSD(T)": 2.1}, "spread_across_methods_in_powers_of_ten": 2.5, "in_ωB97M-V": {"set_by": "the saddle", "ΔH_kJ_per_mol": 3, "log10_of_the_prefactor_of_exp(−ΔH/RT)_per_s": 2.5}}, "300 °C": {"log10_of_the_rate_per_s": {"ωB97M-V": 2.3, "PBE0-D3(BJ)": 3.9, "r²SCAN-D4": 4.3, "ωB97M(2)": 2.2, "CCSD(T)": 2.2}, "spread_across_methods_in_powers_of_ten": 2.1, "in_ωB97M-V": {"set_by": "the saddle", "ΔH_kJ_per_mol": 4, "log10_of_the_prefactor_of_exp(−ΔH/RT)_per_s": 2.7}}, "400 °C": {"log10_of_the_rate_per_s": {"ωB97M-V": 2.4, "PBE0-D3(BJ)": 3.7, "r²SCAN-D4": 4.1, "ωB97M(2)": 2.3, "CCSD(T)": 2.3}, "spread_across_methods_in_powers_of_ten": 1.8, "in_ωB97M-V": {"set_by": "the saddle", "ΔH_kJ_per_mol": 5, "log10_of_the_prefactor_of_exp(−ΔH/RT)_per_s": 2.8}}}, "species": [{"species": "InCl3", "name": "indium trichloride", "formula": "Cl3In", "spin": "singlet", "starts_relaxed": {"by the learned potential": 16, "by DFT, until clearly higher": 3}, "in_PBE0-D3(BJ)": {"bonds_to_the_centre": [{"ligand": "Cl", "count": 3, "distances_Å": {"In–Cl": 2.294}, "bond_order": 0.93, "relaxed_force_constant_N_per_m": 232, "ligand's_intrinsic_charge_e": -0.34}], "angles_degrees": {"Cl–In–Cl": [120]}, "centre's_charge_e": {"intrinsic": 1.03, "Bader": 1.63}, "dipole_moment_D": 0.0, "highest_filled_level_eV": -9.47, "orbital_gap_eV": 6.54, "zero_point_energy_kJ_per_mol": 8.5, "entropy_at_298_K_J_per_mol_K": 336, "strongest_harmonic_infrared_bands_[cm⁻¹,km/mol]": [[100, 13], [396, 140]], "atoms_Å": "In 0.000 0.000 0.000; Cl 0.502 -2.234 0.143; Cl -2.055 0.668 -0.773; Cl 1.552 1.567 0.632"}}, {"species": "H2S", "name": "hydrogen sulfide", "formula": "H2S", "smiles": "S", "spin": "singlet"}, {"species": "InCl2(SH)", "name": "dichloro(sulfanyl)indium", "formula": "HCl2InS", "spin": "singlet", "starts_relaxed": {"by the learned potential": 24, "by DFT, until clearly higher": 3}, "in_PBE0-D3(BJ)": {"bonds_to_the_centre": [{"ligand": "Cl", "count": 2, "distances_Å": {"In–Cl": 2.305}, "bond_order": 0.91, "relaxed_force_constant_N_per_m": 223, "ligand's_intrinsic_charge_e": -0.36}, {"ligand": "SH", "count": 1, "distances_Å": {"In–S": 2.355}, "bond_order": 1.05, "relaxed_force_constant_N_per_m": 203, "ligand's_intrinsic_charge_e": -0.2}], "angles_degrees": {"Cl–In–Cl": [117], "Cl–In–S": [121, 122]}, "centre's_charge_e": {"intrinsic": 0.93, "Bader": 1.5}, "dipole_moment_D": 1.69, "highest_filled_level_eV": -8.3, "orbital_gap_eV": 5.78, "zero_point_energy_kJ_per_mol": 30.0, "entropy_at_298_K_J_per_mol_K": 361, "strongest_harmonic_infrared_bands_[cm⁻¹,km/mol]": [[240, 10], [338, 1], [386, 126], [702, 4], [2701, 5]], "atoms_Å": "In 0.000 0.000 0.000; Cl 0.766 -1.979 -0.900; Cl 1.453 1.796 -0.024; S -2.168 0.191 0.902; H -1.971 1.483 1.217"}}, {"species": "HCl", "name": "hydrogen chloride", "formula": "HCl", "smiles": "Cl", "spin": "singlet"}], "run_times": ["search over shapes, conformers and spins, with the learned potential OrbMol-v2, 4 runs (2 to 5 atoms): 9 to 41 s each on 4 vCPUs (AMD EPYC).", "PBE0-D3(BJ) relaxations and vibrations, in the DFT code, 4 runs (2 to 5 atoms): 4 to 314 s each on 4 vCPUs (AMD EPYC).", "single points in four functionals, with PBE0's charges and bond orders, in the DFT code, 5 runs (2 to 7 atoms): 8 to 91 s each on 4 vCPUs (AMD EPYC).", "PBE0 single points without and with spin–orbit coupling, in the DFT code, 5 runs (2 to 7 atoms): 3 to 14 s each on 4 vCPUs (AMD EPYC).", "CCSD(T) in a triple-zeta basis, and MP2 in a quadruple-zeta one, in the DFT code, 2 runs (4 to 5 atoms): 11 to 25 s each on 8 vCPUs (AMD EPYC).", "CCSD(T) in a triple-zeta basis, and MP2 in a quadruple-zeta one, in the DFT code, 2 runs (2 to 3 atoms): 3 to 7 s each on 4 vCPUs (AMD EPYC).", "search for the saddle point, with the learned potential OrbMol-v2 (7 atoms): 58 s on 4 vCPUs (AMD EPYC).", "PBE0-D3(BJ) saddle search and vibrations, in the DFT code (7 atoms): 428 s on 4 vCPUs (AMD EPYC).", "CCSD(T) in a triple-zeta basis, and MP2 in a quadruple-zeta one, in the DFT code (7 atoms): 44 s on 16 vCPUs (AMD EPYC)."]}